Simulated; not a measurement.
{"step": "H in the O vacancy → the vacancy + H on a nearby anion, in a cell of charge +1", "site": "a vacancy of O", "place": "2.9 Å into the amorphous InGaZn₄O₇ from interface 2, amorphous InGaZn₄O₇ over amorphous HfO₂", "stack": "amorphous HfO₂ on amorphous InGaZn₄O₇", "series": ["the reactions of one O vacancy (at O193, a vacancy of O) in a stack of amorphous HfO₂ on amorphous InGaZn₄O₇, by the reagent", "the step H in the O vacancy → the vacancy + H on a nearby anion, in a cell of charge +1, at the O vacancy of amorphous InGaZn₄O₇ in a stack of amorphous HfO₂ on amorphous InGaZn₄O₇, by its depth at interface 2, amorphous InGaZn₄O₇ over amorphous HfO₂"], "model": "The clean cell has 263 atoms and is 11.0 × 11.0 Å in the plane. It repeats 14 Å of amorphous InGaZn₄O₇ and 12 Å of amorphous HfO₂, with no vacuum. The periodic stack has 14 Å of amorphous InGaZn₄O₇ and 12 Å of amorphous HfO₂, with two abrupt interfaces and no hydrogen. Both glasses were melted and quenched together, with walls to keep their cations from mixing, on the learned potential NEP89, and then annealed on the learned potential PET-MAD, while a restraint kept the layers from polarising along the normal. This one was chosen from 10 that r²SCAN relaxed, by their energies, gaps, built-in fields and odd coordinations. r²SCAN aged it by keeping whichever of 560 local disturbances lowered it, and relaxed its atoms and its period at a fixed area. It is one model of many possible local structures.", "method": "Plane-wave PAW DFT in our DFT code, with waves that fade out about a cutoff of 510 eV and end at 561, the one k-point (¼, ¼, ¼) and 0.01 eV of Gaussian smearing. A model of springs sketched routes for this step, with its possible partners and the sides from which they meet. A learned potential followed those, and proposed 4 routes. The meta-GGA r²SCAN took a single point at each one's top, and relaxed the ends of the lowest 3, with all atoms free in a fixed lattice. It ran a climbing-image nudged elastic band of five inner images on 2 of them, and the one with about the lowest top is given, with a preference for the named bonds and for low ends. The screened hybrid HSE06 then relaxed that route's ends and band again. The values in the double range-separated hybrid HISS are single points on HSE06's structures. A charge's periodic images are removed by this study's own solution of Komsa and Pasquarello's model for layered dielectrics. A band edge is the bulk's in the same functional, lined up by the potential in its layer. Every functional's start, top and end were solved with a search for lower electronic states. This is one step at one site of one model, and another mechanism can be lower. The energies have no vibrations, tunnelling or temperature.", "known_errors": "Against 10 measured activation energies of H₂'s reaction with dangling bonds and of the H's loss, with zero-point terms, HSE06 was 0.35 eV off on average (16% of their size). That missed our marks, but beat predicting no change between like cases. The others' mean misses were: HISS 0.36 eV (17%), r²SCAN 0.39 eV (18%). At the Si and Ge of a channel, its barriers counted from H₂ in the gas were on average 0.33 eV too low (21%), and its energies to free an H atom 0.48 eV too high (18%). Some of the measured barriers count from H₂ dissolved in the oxide, which could move that first error by 0.1 eV (6%) either way. Those are all in Si, SiGe, SiC or SiO₂, and no other material's, passivant's or step's energy was checked. In 162 cases drawn at random, a wider search from another seed found a top over 0.1 eV lower in r²SCAN for 11, by up to 1.05 eV (65% of its barrier). In 124 cases, VASP's r²SCAN barrier on the same structures differed by 0.01 eV on average (0.9%).", "notes": ["In HSE06 and r²SCAN the program warned that an end may lie above its minimum, which would make the barrier from it too low.", "In HSE06 and r²SCAN an atom over 5 Å away moves by over 0.4 Å between the ends, so the energies may include a change in the stack itself.", "In HSE06 the path passes a well of at least 0.26 eV, so it is more than one step, and only one of its tops was climbed.", "In r²SCAN the path passes a well of at least 0.21 eV, so it is more than one step, and only one of its tops was climbed.", "The two paths differ in whether Zn30–O263 and Hf183–O197 change, so some of the functionals' spread may come from that."], "conventions": "The reaction energy is the end's less the start's. Each is this route's own local minimum, with the reactants or the products side by side, and their lowest form can lie well under it. Atoms keep their numbers in the clean stack, but for added ones and the site's own H, which follow those, and z runs across the layers. Each near atom is given in one periodic image, so a bond may cross the cell's edge. An IAO charge is an atom's charge in our DFT code's intrinsic atomic orbitals. This thin cell's gap is wider than the bulk's, so it can hold a carrier on atoms that it would leave in a thick layer.", "bonds_in_HSE06": {"broken": ["Zn30–O126", "Zn42–O188", "Zn51–O197", "Zn51–O226", "Zn51–H264", "Zn54–O255", "Zn61–H264", "Zn65–O221", "O119–Hf171", "Hf147–O229"], "formed": ["In18–O226", "Zn42–O244", "Zn51–Zn61", "Zn51–O93", "Zn54–O120", "Zn65–O126", "O94–Hf178", "Hf171–O202", "O188–H264"]}, "barrier_eV": {"HSE06": 1.05, "HISS": 1.3, "r²SCAN": 0.93}, "reverse_barrier_eV": {"HSE06": 0.76, "HISS": 0.78, "r²SCAN": 0.64}, "reaction_energy_eV": {"HSE06": 0.28, "HISS": 0.52, "r²SCAN": 0.28}, "agreement_of_the_functionals": {"spread_of_the_barrier": "0.37 eV, or 35% of HSE06's barrier", "all_give_the_reaction_energy_one_sign": true}, "paths": {"HSE06": {"distance_along_it_angstrom": [0.0, 1.62, 2.84, 3.5, 4.41, 6.01, 6.96], "uncorrected_energy_eV": [0.0, -0.02, 0.03, 0.34, 0.08, 1.03, 0.28], "lengths_angstrom": {"In18–O226": [2.84, 2.87, 2.76, 2.63, 2.76, 2.56, 2.45], "Zn30–O126": [2.14, 3.41, 3.52, 3.52, 3.55, 3.53, 3.54], "Zn42–O188": [2.05, 2.08, 2.08, 2.08, 2.13, 2.54, 2.57], "Zn42–O244": [2.7, 2.68, 2.66, 2.66, 2.57, 2.2, 2.16], "Zn42–H264": [3.14, 3.07, 2.86, 2.76, 3.0, 2.75, 2.84], "Zn51–Zn61": [3.02, 2.98, 3.09, 3.1, 3.1, 2.65, 2.46], "Zn51–O93": [2.58, 2.49, 2.19, 2.03, 2.21, 2.04, 2.1], "Zn51–O197": [2.01, 2.07, 2.4, 3.01, 2.44, 3.17, 3.5], "Zn51–O226": [2.07, 2.06, 2.09, 2.55, 2.03, 2.36, 2.97], "Zn51–H264": [1.63, 1.61, 1.6, 1.55, 1.58, 1.73, 2.37], "Zn54–O120": [3.06, 3.01, 2.86, 2.79, 2.42, 2.15, 2.14], "Zn54–O255": [2.1, 2.13, 2.17, 2.18, 2.47, 2.65, 2.64], "Zn61–H264": [1.74, 1.71, 1.7, 1.7, 1.69, 1.82, 2.29], "Zn65–O126": [3.67, 2.12, 2.03, 2.03, 2.02, 2.02, 2.02], "Zn65–O221": [2.21, 2.84, 2.93, 2.92, 2.97, 2.98, 2.98], "O94–Hf178": [2.87, 2.67, 2.4, 2.4, 2.37, 2.35, 2.4], "O119–Hf171": [2.68, 2.87, 3.15, 3.15, 3.18, 3.15, 3.0], "Hf147–O229": [2.48, 2.68, 2.96, 2.97, 3.06, 3.09, 3.04], "Hf171–O202": [3.09, 2.93, 2.67, 2.67, 2.62, 2.59, 2.76], "O188–H264": [2.88, 2.88, 2.75, 2.65, 2.77, 1.42, 0.98]}}, "r²SCAN": {"distance_along_it_angstrom": [0.0, 1.19, 2.24, 3.57, 4.85, 5.93, 6.71], "uncorrected_energy_eV": [0.0, 0.18, -0.03, 0.21, 0.32, 0.92, 0.27], "lengths_angstrom": {"In18–O226": [2.84, 2.86, 2.85, 2.59, 2.39, 2.41, 2.4], "Zn30–O126": [2.12, 2.96, 3.56, 3.53, 3.53, 3.53, 3.53], "Zn30–O263": [2.49, 2.21, 2.18, 2.06, 2.1, 2.12, 2.16], "Zn42–O188": [2.06, 2.09, 2.1, 2.5, 2.61, 2.73, 2.75], "Zn42–O244": [2.68, 2.64, 2.62, 2.28, 2.21, 2.15, 2.13], "Zn42–H264": [3.19, 3.12, 3.17, 3.29, 3.21, 2.96, 2.88], "Zn51–Zn61": [3.0, 2.97, 2.98, 3.06, 3.05, 2.55, 2.44], "Zn51–O93": [2.55, 2.52, 2.38, 2.06, 2.05, 2.08, 2.12], "Zn51–O197": [2.02, 2.07, 2.1, 3.11, 3.91, 3.71, 3.73], "Zn51–O226": [2.08, 2.07, 2.06, 2.05, 3.04, 2.89, 2.98], "Zn51–H264": [1.61, 1.6, 1.6, 1.55, 1.57, 1.82, 2.34], "Zn54–O120": [3.05, 2.99, 2.93, 2.11, 2.08, 2.08, 2.08], "Zn54–O255": [2.11, 2.14, 2.18, 2.68, 2.66, 2.66, 2.67], "Zn61–H264": [1.73, 1.7, 1.68, 1.67, 1.66, 1.82, 2.23], "Zn65–O126": [3.67, 2.79, 2.03, 2.04, 2.03, 2.03, 2.04], "Zn65–O221": [2.21, 2.46, 2.88, 2.88, 2.87, 2.89, 2.9], "O94–Hf178": [2.85, 2.68, 2.44, 2.36, 2.36, 2.36, 2.4], "O119–Hf171": [2.7, 2.87, 3.09, 3.18, 3.2, 3.17, 3.05], "Hf147–O229": [2.48, 2.65, 2.92, 3.12, 3.12, 3.1, 3.06], "Hf171–O202": [3.07, 2.92, 2.69, 2.52, 2.5, 2.5, 2.65], "Hf183–O197": [3.6, 3.58, 3.59, 2.75, 2.52, 2.46, 2.52], "O188–H264": [2.88, 2.88, 2.91, 2.83, 2.47, 1.43, 0.98]}}}, "hydrogen's_vibrations_in_r²SCAN": {"moving_atoms_with_all_others_held": ["H264"], "harmonic_modes_per_cm": {"start": [463, 987, 1677], "top": ["1070i", 804, 1215], "end": [553, 924, 3152]}, "zero_point_energy_to_add_eV": {"barrier": {"H": -0.069, "D": -0.049}, "reverse_barrier": {"H": -0.162, "D": -0.114}, "reaction_energy": {"H": 0.093, "D": 0.066}}}, "rates": {"about": "Estimates as (kT/h) exp(−barrier/kT), with any zero-point term above, and with no entropy or tunnelling. They are for atoms that already lie as at that end, so the supply of a reactant isn't in them. A barrier under 0.15 eV has none, nor has a path with no top between its ends, or an end that is held or that lies over a dip. The isotope ratio is from the harmonic partition functions of the modes above. An error of 0.1 eV is a factor of 18 at 125 °C, and of 6 at 400 °C.", "forward at 125 °C": {"log10_per_second": {"HSE06": 0.5, "HISS": -2.7, "r²SCAN": 2.0}, "spread_in_decades": 4.7, "rate_over_that_with_D_for_every_moving_H": 2.0}, "forward at 400 °C": {"log10_per_second": {"HSE06": 5.8, "HISS": 3.9, "r²SCAN": 6.7}, "spread_in_decades": 2.8, "rate_over_that_with_D_for_every_moving_H": 1.6}, "reverse at 125 °C": {"log10_per_second": {"HSE06": 5.3, "HISS": 5.1, "r²SCAN": 6.9}, "spread_in_decades": 1.8, "rate_over_that_with_D_for_every_moving_H": 4.3}, "reverse at 400 °C": {"log10_per_second": {"HSE06": 8.7, "HISS": 8.5, "r²SCAN": 9.6}, "spread_in_decades": 1.1, "rate_over_that_with_D_for_every_moving_H": 2.5}}, "electrons_in_HSE06": {"gap of amorphous InGaZn₄O₇, eV": 2.47, "start": {"iao_charges": {"H264": -0.56, "Zn51": 1.42, "Ga3": 1.0, "Zn61": 1.45, "Zn42": 1.48, "O188": -0.94}}, "top": {"iao_charges": {"H264": -0.19, "Zn51": 1.18, "Ga3": 0.95, "Zn61": 1.32, "Zn42": 1.48, "O188": -0.82}, "localised orbitals over the valence edge of amorphous InGaZn₄O₇": [{"eV": 0.79, "spin": "both", "filling": 1.0, "largest_shares": {"O188": 0.21, "H264": 0.18, "Zn51": 0.14, "Zn61": 0.1}}]}, "end": {"iao_charges": {"H264": 0.27, "Zn51": 0.91, "Ga3": 0.9, "Zn61": 1.11, "Zn42": 1.47, "O188": -0.78}, "localised orbitals over the valence edge of amorphous InGaZn₄O₇": [{"eV": 1.42, "spin": "both", "filling": 1.0, "largest_shares": {"Zn51": 0.26, "Zn61": 0.2, "H264": 0.08, "O90": 0.06}}]}}, "ends_in_HSE06": {"start": [{"atom": "H264", "bonds_angstrom": {"Zn51": 1.625, "Zn61": 1.738}, "bond_angles_degrees": [127.4]}, {"atom": "Zn51", "bonds_angstrom": {"H264": 1.625, "O197": 2.015, "O226": 2.074, "O252": 2.075}, "bond_angles_degrees": [81.9, 89.1, 90.6, 118.5, 119.9, 141.8]}, {"atom": "Ga3", "bonds_angstrom": {"O110": 1.816, "O130": 1.871, "O67": 1.908, "O204": 1.92}, "bond_angles_degrees": [97.5, 104.7, 109.2, 110.1, 114.2, 118.7]}, {"atom": "Zn61", "bonds_angstrom": {"H264": 1.738, "O90": 1.956, "O259": 2.003, "O130": 2.007}, "bond_angles_degrees": [90.3, 104.2, 108.7, 111.5, 116.4, 122.7]}, {"atom": "Zn42", "bonds_angstrom": {"O198": 1.839, "O259": 1.972, "O188": 2.053, "O253": 2.149}, "bond_angles_degrees": [77.6, 78.5, 86.2, 107.7, 112.5, 163.6]}, {"atom": "O188", "bonds_angstrom": {"Hf180": 1.99, "Zn42": 2.053, "Hf148": 2.074}, "bond_angles_degrees": [89.1, 114.4, 136.3]}], "end": [{"atom": "H264", "bonds_angstrom": {"O188": 0.975}}, {"atom": "Zn51", "bonds_angstrom": {"O252": 1.995, "O93": 2.098, "Zn61": 2.46}, "bond_angles_degrees": [88.1, 128.0, 141.9]}, {"atom": "Ga3", "bonds_angstrom": {"O110": 1.849, "O130": 1.881, "O67": 1.883, "O204": 1.93}, "bond_angles_degrees": [96.9, 105.1, 109.9, 112.3, 115.3, 115.8]}, {"atom": "Zn61", "bonds_angstrom": {"O130": 2.017, "O90": 2.018, "O259": 2.171, "Zn51": 2.46}, "bond_angles_degrees": [99.9, 104.5, 109.2, 109.8, 113.4, 119.6]}, {"atom": "Zn42", "bonds_angstrom": {"O198": 1.839, "O259": 1.956, "O253": 2.15, "O244": 2.158}, "bond_angles_degrees": [85.7, 88.6, 89.3, 103.0, 113.3, 155.7]}, {"atom": "O188", "bonds_angstrom": {"H264": 0.975, "Hf180": 2.073, "Hf148": 2.131}, "bond_angles_degrees": [105.7, 114.8, 119.2]}]}, "near_atoms_in_HSE06_angstrom": {"start": {"H264": [0.04, -0.42, 1.49], "O188": [-0.35, 0.46, -1.22], "Zn51": [0.81, 0.91, 0.95], "Zn61": [-0.28, -1.89, 0.61], "O259": [-1.74, -1.62, -0.74], "O226": [0.45, 2.76, 0.1], "O197": [2.09, 0.76, -0.6], "Zn42": [-2.28, 0.26, -0.53], "Hf180": [-0.72, -0.97, -2.55], "Zn58": [2.66, -1.11, -0.32], "Hf148": [0.83, 2.01, -1.93], "O90": [1.41, -2.6, -0.06], "Zn38": [-1.39, 2.82, 0.75], "O93": [-0.7, 2.24, 2.55], "O141": [0.91, -2.07, -2.69], "O252": [2.34, 1.71, 2.1], "O198": [-2.95, 1.84, 0.14], "O130": [-1.23, -2.65, 2.21], "O253": [-2.55, 0.28, -2.66], "O209": [-1.08, 2.85, -2.23], "In18": [3.26, 2.3, 0.14], "O214": [1.23, 0.64, -3.46], "O204": [-2.45, 0.02, 3.18], "Ga3": [-1.25, -1.41, 3.62], "O110": [0.33, -0.87, 4.33], "O120": [3.53, -1.26, -2.07], "Zn30": [1.23, 4.58, -0.01], "O244": [-4.65, -1.0, -0.85], "O119": [-1.17, -0.86, -4.61], "O126": [3.13, 4.21, 0.89], "O221": [-3.39, 3.05, 3.67], "O229": [-2.34, 3.84, -4.24], "Zn54": [4.4, -4.02, -3.09], "O202": [-2.32, -5.26, -2.39], "Hf171": [-1.73, -3.47, -4.84], "Zn65": [5.45, 2.71, 3.31], "O255": [4.81, 4.94, -2.87], "Hf178": [-3.14, 3.52, -6.17], "Hf147": [-4.19, 5.32, -3.5], "O94": [-2.98, -4.87, -4.99]}, "top, those over 0.1 Å from the start": {"H264": [0.0, 0.0, 0.0], "O188": [-0.3, 0.47, -1.31], "Zn51": [0.57, 0.69, 1.48], "Zn61": [-0.24, -1.69, 0.63], "O226": [0.58, 2.61, 0.11], "O197": [2.42, 0.73, -1.1], "Zn42": [-2.7, 0.12, -0.55], "Hf180": [-0.83, -0.98, -2.56], "Zn38": [-1.31, 2.66, 0.6], "O93": [-0.58, 2.03, 2.5], "O141": [0.87, -1.97, -2.62], "O252": [2.23, 1.51, 2.12], "O130": [-1.12, -2.64, 2.12], "O209": [-1.11, 2.89, -2.11], "In18": [3.11, 2.22, 0.17], "O214": [1.23, 0.74, -3.6], "O110": [0.4, -0.84, 4.16], "O120": [3.61, -1.59, -2.11], "Zn30": [0.96, 4.51, -0.27], "O119": [-1.23, -0.68, -4.58], "O126": [3.9, 3.59, 1.46], "O221": [-3.12, 3.07, 3.62], "O229": [-2.11, 3.66, -4.31], "Zn54": [4.16, -3.54, -2.83], "O202": [-2.52, -5.12, -2.67], "Hf171": [-2.03, -3.73, -4.79], "Zn65": [4.99, 2.79, 2.96], "O255": [4.72, 4.88, -2.65], "Hf178": [-3.18, 3.67, -6.09], "Hf147": [-4.5, 5.4, -3.4], "O94": [-3.25, -5.17, -5.15]}, "end, those over 0.1 Å from the start": {"H264": [0.12, 0.22, -0.45], "O188": [-0.3, 0.52, -1.28], "Zn51": [0.58, 0.33, 1.87], "Zn61": [-0.18, -1.71, 0.73], "O226": [0.62, 2.67, 0.05], "O197": [2.38, 0.72, -1.11], "Zn42": [-2.72, 0.1, -0.51], "Hf180": [-0.86, -1.01, -2.57], "Hf148": [0.93, 2.1, -2.02], "Zn38": [-1.25, 2.59, 0.65], "O93": [-0.58, 1.96, 2.52], "O141": [0.88, -1.92, -2.61], "O252": [2.2, 1.45, 2.16], "O130": [-1.15, -2.76, 2.16], "In18": [3.02, 2.18, 0.2], "O214": [1.21, 0.78, -3.61], "Ga3": [-1.23, -1.5, 3.55], "O110": [0.4, -0.82, 4.11], "O120": [3.62, -1.58, -2.11], "Zn30": [0.95, 4.56, -0.26], "O119": [-1.26, -0.74, -4.59], "O126": [3.87, 3.54, 1.46], "O221": [-3.14, 3.03, 3.63], "O229": [-2.13, 3.7, -4.3], "Zn54": [4.18, -3.51, -2.85], "O202": [-2.51, -5.16, -2.59], "Hf171": [-1.99, -3.64, -4.84], "Zn65": [4.97, 2.76, 2.97], "O255": [4.74, 4.91, -2.66], "Hf178": [-3.17, 3.7, -6.09], "Hf147": [-4.47, 5.41, -3.39], "O94": [-3.19, -5.1, -5.12]}}, "other_routes_in_r²SCAN": ["Its top lies 0.53 eV over the given one's."], "run_times": ["r²SCAN relaxation in our DFT code (263 atoms): 108 s on 16 vCPUs (AMD EPYC).", "r²SCAN single point with a search for lower states in our DFT code, 4 runs (263 atoms): 173 to 566 s each on 32 vCPUs (AMD EPYC, Intel Xeon).", "sketches of the reaction's routes from a model of springs: 5 s on 2 vCPUs (AMD EPYC).", "searches for saddles and their ends with a learned potential, and not DFT (263 atoms): 95 s on one shared H100.", "r²SCAN single point in our DFT code, 4 runs (263 atoms): 90 to 193 s each on 16 vCPUs (Intel Xeon).", "r²SCAN relaxation of a reaction's end in our DFT code, 6 runs (263 atoms): 211 to 399 s each on 16 vCPUs (AMD EPYC, Intel Xeon).", "r²SCAN elastic band in our DFT code, 2 runs (263 atoms): 832 to 1,136 s each on 32 vCPUs (AMD EPYC, Intel Xeon).", "HSE06 relaxation in our DFT code (263 atoms): 42 s on one H200.", "HSE06 single point with a search for lower states in our DFT code (263 atoms): 1,211 s on 32 vCPUs (AMD EPYC).", "HSE06 relaxation of a reaction's end in our DFT code, 2 runs (263 atoms): 29 to 32 s each on one H200.", "HSE06 elastic band in our DFT code (263 atoms): 220 s on one H200.", "HSE06 single point with a search for lower states in our DFT code, 3 runs (263 atoms): 64 to 67 s each on one H200.", "HISS single point with a search for lower states in our DFT code, 3 runs (263 atoms): 80 to 86 s each on one H200.", "HISS single point with a search for lower states in our DFT code (263 atoms): 1,617 s on 32 vCPUs (AMD EPYC).", "r²SCAN displacements of hydrogen in our DFT code, 3 runs (263 atoms): 417 to 555 s each on 16 vCPUs (Intel Xeon)."]}